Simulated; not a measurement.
{"formula": "CuPtO2", "space_group": "Pmmm", "property": "magnetocrystalline anisotropy and orbital moments", "method": {"name": "r²SCAN with spin–orbit coupling, by second variation with a local stand-in for r²SCAN's exchange–correlation kernel in the spins' response", "program": "dft", "known_error": "On 20 ferromagnetic metals in our tests, given their measured structures and orders, it had the measured easy direction for 15 and the anisotropy constant within a factor of two for 10, but another order can reverse its sign."}, "notes": ["These values belong to the calculated collinear order, which may well not be the real one, and another order would have others.", "The finest k-mesh has 4,096 points, with 64 empty bands and a smearing of 0.1 eV.", "The remaining notes are on the crystal's structure and ground state.", "r²SCAN+U can choose the wrong magnetic order, or give one to a crystal that really has none."], "caution": "The crystal's structure or ground state is in some doubt; see the notes after the results.", "structure": {"cell": {"a": 2.941, "b": 3.086, "c": 5.264}, "sites": [["Cu", "1a", 0, 0, 0], ["Pt", "1h", 0.5, 0.5, 0.5], ["O", "2s", 0.5, 0, 0.2495]], "relaxed_in": "r²SCAN+U (U = 3 eV on Cu)", "starting_structure": "a calculated one from the Alexandria database"}, "values": {"anisotropy_constant_MJ_per_m3": null}, "ground_state": {"method": "r²SCAN+U", "program": "dft", "energy_above_hull_meV_per_atom": 75, "magnetic_order": "antiferromagnetic", "kind_of_order_is_decided_in_this_method": false}, "notes_on_the_results": {"notes": ["None of the figures below is given as a value, since it is an oxide or a halide that comes out as a metal, which is often false and then spoils the anisotropy.", "Spin–orbit coupling is added to the collinear state by second variation. In r²SCAN the spin moments within atomic spheres are Cu ±0.41 μB. This calculation leaves out the U, so its moments and gap differ from the ground state's.", "The easiest direction comes out as a. Spins along c cost 0.0100 meV per magnetic atom more, and along b, the hardest, 0.0937. The barrier between the first two is K = 0.0335 MJ/m³, to within about 0.0058 from the k-points and their smearing.", "Orbital moments within atomic spheres, in second variation, with the spins along a and then along c, and positive where parallel to the atom's spin: Cu 0.009 and 0.013 μB.", "In the calculated order, spins are opposed in all of the Cu–Cu pairs at 2.94 Å and in all at 3.09 Å. The real crystal's pattern can be another.", "The remaining notes are on the crystal's structure and ground state.", "The crystal lies 75 meV per atom above another structure of this formula, one from the Materials Project in space group Pmna.", "The magnetic order is undecided, since the lowest states are too close to rank with confidence.", "The crystal comes out as a metal with its U, which suits insulators: a U favours moments, and an order of charges or orbitals that would open a gap can be missed."]}, "run_times": {"this_property": ["r²SCAN single point with force-theorem magnetic anisotropy, 2 runs (8 atoms, 512 k-points, spin-polarised): 36 s and 47 s (4,096-point k-mesh for the non-self-consistent bands) on 16 vCPUs.", "pymatgen, Ewald sums of magnetic dipoles: 1 s on 4 vCPUs (AMD EPYC).", "Together these used 22 vCPU-minutes."]}}